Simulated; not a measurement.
{"formula": "C7H4BrNO3", "space_group": "P2_1/c", "property": "band gap", "method": {"name": "HSE06, without phonons or spin–orbit coupling, but for the values that name the coupling", "program": "dft", "known_error": ""}, "notes": ["Coordinates of k are in the reciprocal axes of the conventional cell."], "structure": {"cell": {"a": 7.877, "b": 6.18, "c": 14.827, "beta": 91.62}, "sites": [["C", "4e", 0.1179, 0.2549, 0.4231], ["C", "4e", 0.1369, 0.2256, 0.3314], ["C", "4e", 0.1519, 0.1437, 0.5827], ["C", "4e", 0.1848, 0.1069, 0.4861], ["C", "4e", 0.2271, 0.0483, 0.3013], ["C", "4e", 0.2776, 0.571, 0.9562], ["C", "4e", 0.2994, 0.5946, 0.8636], ["H", "4e", 0.0482, 0.1071, 0.9476], ["H", "4e", 0.0817, 0.1611, 0.7832], ["H", "4e", 0.2101, 0.0276, 0.6305], ["H", "4e", 0.2448, 0.0209, 0.2301], ["O", "4e", 0.0655, 0.2073, 0.1089], ["O", "4e", 0.3469, 0.6425, 0.2572], ["O", "4e", 0.4665, 0.1817, 0.134], ["N", "4e", 0.3998, 0.7295, 0.3266], ["Br", "4e", 0.3523, 0.7145, 0.5388]], "relaxed_in": "r²SCAN+rVV10", "starting_structure": "a measured one from the Crystallography Open Database"}, "values": {"band_gap_eV": 3.48, "gap_type": "indirect", "valence_top_at": "Γ", "conduction_bottom_at": "zone-boundary point k = (0.5, 0.5, 0)", "least_direct_gap_eV": 3.58, "least_direct_gap_at": "zone-boundary point k = (0.5, 0, 0)", "band_gap_with_spin_orbit_eV": 3.46}, "ground_state": {"method": "r²SCAN+rVV10", "program": "dft", "energy_above_hull_meV_per_atom": 519, "band_gap_eV": 2.55, "magnetic_order": "none"}, "notes_on_the_results": {"notes": ["The gap with spin–orbit coupling is HSE06's, less the 0.02 eV that the coupling takes from the gap in r²SCAN on this structure.", "The remaining notes are on the crystal's structure and ground state.", "Its volume ends 7% smaller than in the measured structure from which it began. The calculation leaves out thermal and zero-point expansion."]}, "run_times": {"this_property": ["HSE06 single point with band energies (64 atoms, 18 k-points, bands at 8 k-points): 64 s on 32 vCPUs (Intel Xeon).", "r²SCAN single point, 2 runs (64 atoms): 9 s (18 k-points) and 28 s (60 k-points) on 16 vCPUs.", "r²SCAN single point with band energies, 2 runs (64 atoms, 18 k-points): 21 s (bands at 45 k-points) and 23 s (bands at 44 k-points) on 16 vCPUs (Intel Xeon).", "r²SCAN+SOC single point with band energies (64 atoms, 18 k-points, with a search for the band edges over many further k-points): 49 s on 16 vCPUs (Intel Xeon).", "Together these used 69 vCPU-minutes.", "Of these, the runs added for a study of the band edges with spin–orbit coupling (methods run: r²SCAN, r²SCAN+SOC) used 35 vCPU-minutes.", "A calculation may also rest on runs that weren't added for it."]}}